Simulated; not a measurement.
{"formula": "Am5Ta2O12", "space_group": "C2/m", "property": "orbital make-up of the electronic states", "method": {"name": "r²SCAN, with Löwdin's projections of the states", "program": "our DFT code", "known_error": "In our tests on 61 crystals, our DFT code and VASP agreed within 0.05 eV on a centre and 1 point on a share nine times in ten, but another choice of orbitals often changes a share by 10 to 60% of itself, and typically moves a centre by 0.1 eV, or by 0.3 for an early metal's d and 0.7 for a metal's p."}, "notes": ["Our DFT code projects the states on free atoms' orbitals, made orthogonal by Löwdin's method, and our own script averages over energy, so counts and shares are approximate.", "A shell's centre is the mean energy of the middle 80% of its filled states, over all its element's atoms, and its marks are the means around their 10% and 90% points. Its count includes its share of the bonds, so a formally empty shell has one too.", "What a shell has below the lowest energy that is counted, as in the 2s bands of N, O and F, is left out, so its count can be short.", "Energies are from the Fermi level, and states are counted down to −12 eV. A shell may have gaps between its marks, so its centre is a mean and needn't be a level. Weight in a distant band can pull a mark far out, and the centre too.", "In reality the 5f states of Am are much changed by spin–orbit coupling and by correlation, which are left out, so their figures are only a rough guide.", "Densities of states are of both spins, and are converged to about 5%, except beside narrow peaks and in dips. Those at the Fermi level are averaged over about 0.1 eV, so beside a steep edge they take in its tail.", "The rest of the states lies in shells that aren't named, such as most elements' outer s, or in no orbital, as between the atoms. Most metals' empty p shells aren't projected on, so their neighbours' counts and shares take in part of that weight.", "The d shell of Am is wide enough to take in part of the neighbours' states, so its weight in the filled states and at the Fermi level can be too high.", "These states are calculated without spin–orbit coupling, which would split Ta 5d.", "The remaining notes are on the crystal's structure and ground state.", "Nearly all the compounds of Am from which the hull is built are copies of like elements' compounds, so a missing competing phase is likelier than usual.", "A partly filled 5f shell has several states in r²SCAN, and a calculation can end in one that is up to 0.1 eV per atom above the lowest, with another gap and another ranking of the magnetic orders. In our tests against measurement, r²SCAN bound trivalent americium too weakly, by about 0.8 eV for each Am atom, and tetravalent by 0.4. So it can make americium divalent where it really isn't.", "The ground state's moments on americium are the spins alone, without the orbital moments that spin–orbit coupling brings. In trivalent americium, the usual kind, the orbital moment cancels the spin, so americium may really have no moment.", "r²SCAN puts the filled 5f levels of americium too high and the empty ones too low, which can close a gap, and then makes its magnetic order unreliable.", "Without a U, r²SCAN can turn an insulating oxide or halide with moments into a metal.", "r²SCAN can give a metal moments that are too large, or that the real one lacks, and can choose the wrong order."], "caution": "The crystal's structure or ground state is in some doubt; see the notes after the results.", "values": {"filled_shells": {"Am 6d": {"electrons_per_atom": 1.1, "centre_eV": -4.94, "lower_mark_eV": -7.0, "upper_mark_eV": -3.0}, "Am 5f": {"electrons_per_atom": 6.3, "centre_eV": -0.87, "lower_mark_eV": -2.4, "upper_mark_eV": -0.4}, "Ta 5d": {"electrons_per_atom": 2.4, "centre_eV": -6.92, "lower_mark_eV": -8.0, "upper_mark_eV": -4.2}, "O 2p": {"electrons_per_atom": 4.8, "centre_eV": -4.93, "lower_mark_eV": -7.2, "upper_mark_eV": -3.5}}, "states_at_the_fermi_level_per_eV_per_atom": 0.38, "mean_states_per_eV_per_atom_in_ranges_from_the_fermi_level": {"−1.5 to 0 eV": 1.06, "−0.3 to 0 eV": 0.35, "0 to 0.3 eV": 0.51, "0 to 1.5 eV": 0.24}, "shares_at_the_fermi_level_percent": {"Am 5f": 86, "O 2p": 6, "Ta 5d": 4, "Am 6d": 3, "the rest": 1}, "states_at_the_fermi_level_per_eV_per_atom_of_its_element": {"Am 6d": 0.043, "Am 5f": 1.26, "Ta 5d": 0.13, "O 2p": 0.038}}, "structure": {"cell": {"a": 12.859, "b": 6.065, "c": 7.574, "beta": 107.38}, "sites": [["Am", "2a", 0, 0, 0], ["Am", "4i", 0.3002, 0, 0.1365], ["Am", "4i", 0.3063, 0, 0.6703], ["Ta", "4h", 0, 0.245, 0.5], ["O", "4i", 0.0006, 0, 0.6748], ["O", "4i", 0.5001, 0, 0.6767], ["O", "8j", 0.1529, 0.2478, 0.0746], ["O", "8j", 0.1588, 0.2653, 0.5796]], "relaxed_in": "r²SCAN", "starting_structure": "a guess, made by putting other elements into another crystal's structure, with its cell estimated from like compounds, by learned potentials and a fit to DFT's volumes"}, "ground_state": {"method": "r²SCAN", "program": "our DFT code", "energy_above_hull_meV_per_atom": 44, "magnetic_order": "ferromagnetic"}, "notes_on_the_results": {"notes": ["Within 1.5 eV of the Fermi level the density of states, per eV and atom and averaged over about 0.1 eV, is highest (1.87) at −0.65 eV. It stays above half of that from −1.18 to −0.38 eV. Within 1.5 eV of the Fermi level it is lowest (0.080) at +0.85 eV.", "The remaining notes are on the crystal's structure and ground state.", "Spin–orbit coupling takes the ground state's density of states at the Fermi level from 0.38 to 0.55 per eV per atom. So large a change may come from a sharp peak, and is then unreliable."]}, "run_times": {"this_property": ["Our DFT code, r²SCAN single point with density of states (19 atoms, 245 k-points, 1,296-point k-mesh for the density of states, spin-polarised): 5.2 min on 16 vCPUs (Intel Xeon)."]}}